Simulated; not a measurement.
{"formula": "Pd8In2S", "space_group": "P4/mmm", "property": "band gap", "method": {"name": "HSE06, without phonons or spin–orbit coupling, but for the values that name the coupling", "program": "dft", "known_error": "In our tests HSE06 closed several narrow gaps, of up to 0.3 eV, and an optical one of 0.75 eV. A zero can also be false where the real crystal has a lower symmetry."}, "notes": ["The calculation keeps the crystal's symmetry, so it could miss a gap that needs orbitals or charges to order, or atoms to pair."], "values": {"band_gap_eV": 0.0, "band_gap_with_spin_orbit_eV": 0.0}, "structure": {"cell": {"a": 3.987, "c": 10.949}, "sites": [["Pd", "2e", 0, 0.5, 0.5], ["Pd", "2g", 0, 0, 0.3158], ["Pd", "4i", 0, 0.5, 0.1322], ["In", "2h", 0.5, 0.5, 0.3194], ["S", "1a", 0, 0, 0]], "relaxed_in": "r²SCAN", "starting_structure": "a calculated one, made by putting other elements into a structure from the Materials Project or the Crystallography Open Database and relaxing it with the learned potential PET-OMat"}, "ground_state": {"method": "r²SCAN", "program": "dft", "energy_above_hull_meV_per_atom": 5, "band_gap_eV": 0.0, "magnetic_order": "none"}, "notes_on_the_results": {"notes": ["When HSE06 is made self-consistent with spin–orbit coupling, there is still no gap."]}, "run_times": {"this_property": ["HSE06 single point with band energies (11 atoms, 147 k-points, bands at 9 k-points): 31 s on 16 vCPUs (AMD EPYC).", "HSE06 single point (11 atoms, 147 k-points): 26 s on 16 vCPUs (AMD EPYC).", "r²SCAN+SOC single point with band energies (11 atoms, 144 k-points, with a search for the band edges over many further k-points): 27 s on 16 vCPUs (AMD EPYC).", "HSE06+SOC single point with band energies (11 atoms, 147 k-points, bands at 5 k-points): 3.2 min on 32 vCPUs (AMD EPYC).", "Together these used 2.1 vCPU-hours."]}}